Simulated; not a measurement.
{"step": "SiN(CH3)2* + H* → HN(CH3)2* + Si*", "face": "tetragonal WSi₂(112)", "about": "Part of a network of reactions for the thermal atomic layer deposition of WSi2 on itself. The slab was cut from the crystal at rev-vdW-DF2's lattice (a = 3.226, c = 7.858 Å), and is 8.4 Å thick, with its lowest 57% of atoms held and Si outermost. In rev-vdW-DF2 it had the lowest surface energy of 19 endings of 9 low-index faces that aren't polar, each in its smallest cell, at chemical potentials midway between those of the film's equilibria with its two neighbouring solids. In rev-vdW-DF2's tests of this slab with Cl, CO and an adatom, a finer k-mesh than the energies' moved an energy of adsorption by up to 0.005 eV (0.3%), a wider cell (where the site was the same) by 0.04 eV (2.4%), and more held layers by 0.09 eV (5.5%), where the percentages are of those energies' mean size. Its outer atoms shift off their symmetric places, in patterns that lie within 0.02 eV a cell of one another. The film is taken to be this form of the crystal, though it may grow in another, or be amorphous.", "method": "Plane-wave PAW DFT in our DFT code. rev-vdW-DF2 made the structures and vibrations, from starts that learned potentials proposed, and r²SCAN+rVV10, optB88-vdW and RPBE are single points on those structures. optB88-vdW is close kin to rev-vdW-DF2, so their agreement shows little, and RPBE has no dispersion, so it binds large fragments too weakly. A star marks what is adsorbed. Each fragment is alone in its cell on a clean face, where a film that grows is crowded and rough. Energies are electronic, with no zero-point energy unless they say so. The slab is W24Si60, with its lowest 48 atoms held, in a cell of 1.24 nm² by 25 Å, with a dipole correction. Its k-mesh is 2×2 shifted for structures and 3×3 for energies, which are extrapolated from a Gaussian smearing of 0.2 eV. Each energy had a search for lower electronic states. rev-vdW-DF2's also tested for a magnet, and the other methods have spin only where it found one. Wavenumbers are with the slab held still, so by the reduced mass the stretch of a bond to one of its atoms is too low, by up to about half where that atom is much the lighter. Reactants and products are each at their lowest found, and apart, from runs that aren't among those timed here. Atoms count as bonded within 1.22 times the sum of their covalent radii plus 0.1 Å, and hollows of different stacking aren't told apart.", "search": "The learned potential PET-MAD began 18 scans and 40 guesses with the bonds half made, and refined the lowest. Another learned potential climbed from 32 copies of the lowest tops. DFT tried 2 of the lowest paths, and a lower one may exist. Moves between sites and conformers are taken to be faster than the step. One calculator jumped between all these structures, which is the likely cause of any warning on its trajectory's energy.", "known_errors": ["Against 15 barriers of small molecules on Ru, Rh, Ir and NiAl, derived from measurements (three are those of functionals that match molecular beams, one of them RPBE), the mean absolute error was 0.41 eV (46% of the mean size) in rev-vdW-DF2, 0.50 (55%) in r²SCAN+rVV10, 0.35 (39%) in optB88-vdW and 0.16 (18%) in RPBE. On average rev-vdW-DF2 put the 7 from the gas 0.56 eV (77%) too low, the 5 splittings on the surface 0.29 eV (31%) too low and the 3 recombinations 0.28 eV (22%) too high. In rev-vdW-DF2, 29 differences between them of over 0.2 eV (0.87 on average) were 58% off, and 86% had the right sign. So rev-vdW-DF2 missed our pass mark (0.2 eV and 25%, with differences under 50% off and 85% right in sign). RPBE met it. Trends between faces are barely tested. No measured case had a halogen, a precursor or a large ligand, or was on Mo or a silicide.", "A random 162 steps were searched again on PET-MAD alone, about three times as hard and from another seed. In rev-vdW-DF2 its top was over 0.1 eV lower (about 14% of a typical barrier) in 24, and that much higher in 11. Only 10 of the lower ones were converged saddles that lead to the products, and those were at most 0.5 eV lower.", "As a test of the program alone, VASP made r²SCAN+rVV10 single points on the same structures for 1099 steps of smaller fragments without spin. Its barriers differed from our DFT code's by a mean 0.004 eV (0.6% of their mean size), and by at most 0.03."], "outcome": "The top is a saddle that was converged on DFT's forces, with a negative curvature along its mode. DFT relaxations from its two sides gave the structures before and after it. Those could stop at 0.05 eV/Å, so either may be a shelf and no true minimum. It's the highest point of a path of several stages, not all of which DFT followed.", "top_above_the_reactants_eV": {"rev-vdW-DF2": 1.18, "r²SCAN+rVV10": 1.19, "optB88-vdW": 1.27, "RPBE": 1.1, "range": "0.17 eV, 14% of their mean size (0.09 eV without RPBE)"}, "reaction_energy_eV": {"rev-vdW-DF2": 0.04, "r²SCAN+rVV10": 0.01, "optB88-vdW": 0.12, "RPBE": -0.09, "range": "0.21 eV, of values near zero (0.11 eV without RPBE)", "signs": "differ, but only by RPBE's"}, "rates": {"about": "By transition-state theory, at kT/h over the highest in free energy of the top and the two sides, with no tunnelling, diffusion or count of equivalent paths. Where two fragments meet, a constant is per site, and is to be multiplied by both coverages. The adsorbate's atoms vibrate harmonically on a rigid slab, with imaginary modes and those under 50 cm⁻¹ raised to that, which understates the entropy of what is loosely bound.", "°C": [200, 300, 400], "forward": {"rev-vdW-DF2_zero_point_change_to_the_top_eV": -0.05, "rev-vdW-DF2_prefactor_over_the_top_at_300_°C_per_s": "1.2e+13", "log10_rate_constant_per_s": {"rev-vdW-DF2": [1.0, 3.2, 4.7], "r²SCAN+rVV10": [0.9, 3.1, 4.6], "optB88-vdW": [0.0, 2.3, 3.9], "RPBE": [1.8, 3.8, 5.2], "range": [1.8, 1.5, 1.3], "range_without_RPBE": [1.0, 0.9, 0.8]}}, "backward": {"rev-vdW-DF2_zero_point_change_to_the_top_eV": -0.19, "rev-vdW-DF2_prefactor_over_the_top_at_300_°C_per_s": "1.9e+12", "log10_rate_constant_per_s": {"rev-vdW-DF2": [2.1, 3.9, 5.2], "r²SCAN+rVV10": [1.8, 3.6, 5.0], "optB88-vdW": [2.0, 3.8, 5.1], "RPBE": [1.5, 3.5, 4.8], "range": [0.6, 0.4, 0.4], "range_without_RPBE": [0.3, 0.3, 0.2]}}}, "in_rev-vdW-DF2": {"apart": {"SiN(CH3)2*": "N to 1 Si; Si to 3 Si and 1 W", "H*": "H to 1 Si", "HN(CH3)2*": "N to 1 Si", "Si*": "Si to 4 Si and 1 W"}, "along_the_path": {"before": {"eV_against_the_top_on_the_structures_mesh": -0.97, "parting_N5–Si10_Å": 1.73, "forming_N5–H11_Å": 2.96, "bonded": "Si to 4 Si and 2 W; H to 1 Si"}, "top": {"eV_against_the_top_on_the_structures_mesh": 0.0, "parting_N5–Si10_Å": 1.84, "forming_N5–H11_Å": 1.4, "bonded": "Si to 4 Si and 1 W; H to 1 Si"}, "after": {"eV_against_the_top_on_the_structures_mesh": -0.38, "parting_N5–Si10_Å": 1.97, "forming_N5–H11_Å": 1.04, "bonded": "Si to 4 Si and 1 W"}}, "at_the_top": {"bonds_to_the_slab_Å": {"Si10–Si(s)": [2.39, 2.46, 2.52, 2.54], "Si10–W(s)": [2.67], "H11–Si(s)": [1.78]}, "own_bonds_Å": {"C1–N5": 1.48, "N5–C6": 1.47, "N5–Si10": 1.84}, "bader_charge_e": 0.06, "bader_charges_e": {"C1": 0.3, "N5": -1.28, "C6": 0.3, "Si10": 0.53}, "work_function_eV": {"clean": 4.63, "with_it": 3.85}, "d_band_centre_of_the_bonded_atoms_when_clean_eV": -0.31, "largest_move_of_a_slab_atom_Å": 0.57, "wavenumbers_cm-1": "1253i 93 102 114 166 170 195 199 235 318 378 414 601 890 995 1019 1093 1097 1150 1206 1223 1384 1412 1419 1430 1437 1449 2925 2928 2991 2994 3013 3015", "structure_Å": "C1 0.00 0.00 2.89; H2 0.39 -0.74 3.61; H3 -0.76 -0.49 2.27; H4 -0.47 0.83 3.44; N5 1.11 0.48 2.05; C6 2.16 1.15 2.84; H7 2.46 0.49 3.67; H8 3.03 1.35 2.20; H9 1.79 2.10 3.25; Si10 0.65 1.19 0.41; H11 1.69 -0.70 1.54; Si(s) 1.00 0.83 -1.93; W(s) 0.20 3.29 -1.18; Si(s) -0.67 -0.76 -0.52; Si(s) 2.64 2.47 -0.45; Si(s) -1.68 1.95 0.14; Si(s) 2.14 -1.74 0.17"}}, "run_times": ["a search for a fragment's poses with the learned potential PET-MAD (94 atoms): 419 s on 16 vCPUs (AMD EPYC).", "a search for a step's saddles with the learned potential PET-MAD (95 atoms): 1,369 s on 16 vCPUs (Intel Xeon).", "rev-vdW-DF2 search for a saddle and its ends in our DFT code, with the learned potential PET-MAD choosing the steps (95 atoms): 804 s on 16 vCPUs (Intel Xeon).", "rev-vdW-DF2 relaxation of a slab in our DFT code (84 atoms): 26 s on 16 vCPUs (AMD EPYC).", "rev-vdW-DF2 single point on a slab in our DFT code, with a search for lower electronic states, 3 runs (84 to 95 atoms): 16 to 341 s each on 16 vCPUs (AMD EPYC, Intel Xeon).", "r²SCAN+rVV10 single point on a slab in our DFT code, with a search for lower electronic states, 2 runs (84 to 95 atoms): 82 to 170 s each on 16 vCPUs (AMD EPYC, Intel Xeon).", "optB88-vdW single point on a slab in our DFT code, with a search for lower electronic states, 2 runs (84 to 95 atoms): 29 to 45 s each on 16 vCPUs (AMD EPYC).", "RPBE single point on a slab in our DFT code, with a search for lower electronic states, 2 runs (84 to 95 atoms): 19 to 66 s each on 16 vCPUs (AMD EPYC, Intel Xeon).", "searches for saddles and their ends with a learned potential, and not DFT (95 atoms): 9 s on one shared H100.", "rev-vdW-DF2 force constants of an adsorbate by finite differences in our DFT code, 2 runs (95 atoms): 356 to 1,154 s each on 16 vCPUs (AMD EPYC, Intel Xeon)."]}